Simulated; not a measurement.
{"material": "amorphous SiO₂/largely crystalline HfO₂ with an oxide layer of 75% Sr and 25% Mg", "family": "dipole layers between amorphous silica and largely crystalline hafnia", "design": {"dopant": "Mg", "codopant": "Sr", "share": 75}, "added_cations_1e14_per_cm2": {"Mg": 1.81, "Sr": 5.44}, "method": "Learned potentials made this structure. NEP89 quenched the two films, and PET-MAD relaxed them, and then, with every mass set to 25 u, melted the middle of the stack at 5000 K, held it at 3200 K for 4.5 ps, cooled it to 1400 K in 9 ps and then to 100 K, and relaxed it. r²SCAN at 500 eV (PAW, Γ point, dipole correction) then relaxed it for up to 12 steps, towards 0.12 eV/Å. Atoms tagged 0 stayed where the potentials put them, and those tagged 2 moved as one body. The undoped stacks' and crystalline oxides' values were calculated beforehand in the DFT code, with the same PAW files. A threshold shift is the vacuum step of a blank, which is the same stack with a layer of HfO₂, less this stack's.", "check_against_measurements": "This method missed its check: for six elements, differences between mean shifts were 0.32 V off, where 0.25 was allowed and predicting no change gives 0.44. That supports a large change's direction, and not its size. The other quantities are unchecked. Measured with Sr alone, in other stacks: the most negative of five caps of unknown dose (Kirsch et al., Applied Physics Letters, 2008), whose shifts were 0.25 to 0.6 V in size (Sivasubramani et al., VLSI Symposium 2007).", "limits": "There is no silicon channel, gate metal or fixed charge, and the layer was put at the interface by hand. The potentials have no explicit long-range electrostatics. PET-MAD's energies favour large dipoles more than r²SCAN's do, so it probably exaggerates differences between layers. The slab's free faces can set its gap. The melt's height is fixed by an assumed volume for each oxide, which the added thickness mostly repeats.", "note": "This is one small glass. Its step scatters from glass to glass by 0.6 to 1.2 V, depending on the layer, so only the mean of many is a prediction. A state's shares are as the DFT code divides it among the atoms, and another division would give other shares.", "zero_of_the_shifts": "The blank only adds HfO₂ to HfO₂, which should shift nothing, yet its vacuum step lies 0.26 ± 0.05 V from that of the stack with no layer, for an unknown cause. So the zero of these shifts is unsure by about that much, and those from the blank were mostly more negative than the measured ones.", "threshold_shift_of_all_cells_V": {"mean": -1.016, "standard_error": 0.078, "cells": 127, "mean_from_the_stack_with_no_layer": -0.744}, "r2SCAN": {"vacuum_step_hafnia_less_silica_eV": -0.948, "slab_gap_eV": 4.159, "highest_filled_state_shares": {"O": 0.94, "Si": 0.05, "Hf": 0.0, "Mg": 0.0, "Sr": 0.01}, "lowest_empty_state_shares": {"O": 0.5, "Si": 0.0, "Hf": 0.43, "Mg": 0.01, "Sr": 0.07}, "threshold_shift_V": -0.342, "largest_force_left_eV_per_angstrom": 0.1, "dopants": {"Mg": {"effective_coordination_number": 4.59, "oxygen_bond_angstrom": 2.062, "share_of_its_oxygens_on_Si": 0.0, "share_of_its_oxygens_on_Hf": 1.0}, "Sr": {"effective_coordination_number": 5.14, "oxygen_bond_angstrom": 2.54, "share_of_its_oxygens_on_Si": 0.61, "share_of_its_oxygens_on_Hf": 0.52}}, "Si_O_Si_bridges": 42, "oxygens_on_one_Si": 12, "O_O_bonds": 0}, "structure_from_the_learned_potentials": {"cell_angstrom": [10.5, 10.5, 29.0], "elements": "O Si O Si O O O Si Si Si Si O O O O O O O Si O O O O O O O O Si Si O O O Si Si Si Si O O O O O Si O Si Si O O Si O O O Si Si Si O O Si O O O O O O O O O O Si Si O O Si O O O Hf Hf O O O O Hf Hf O O Hf O O O Hf Hf O Hf O O O O O O Hf Hf Hf O Hf Hf O O O O O O O O O Hf Hf Hf O O O O Hf Hf O O O Hf O O Hf O Hf Hf O Hf O O O O Hf O O O O O O O Mg Sr Mg O Sr O O Sr Sr Sr O O Sr", "tags": "0001110010001000011100110010001011000011000011100001111111001111101111101221112211222212211111211122221112111111111222212222221111212121221222221111111111111111", "positions_angstrom": [[5.39, 8.342, 5.898], [2.246, 3.444, 5.982], [2.34, 6.485, 7.966], [2.153, 8.705, 11.71], [9.093, 5.342, 10.741], [7.691, 0.611, 15.835], [1.194, 2.421, 5.264], [0.856, 8.887, 6.48], [7.674, 4.686, 10.132], [4.861, 2.137, 6.596], [2.404, 6.354, 6.337], [0.125, 1.775, 7.589], [8.826, 9.674, 10.911], [1.341, 10.381, 6.043], [5.27, 7.155, 8.214], [6.27, 3.005, 6.608], [5.158, 4.375, 8.457], [3.266, 3.786, 10.092], [1.25, 1.242, 11.309], [7.094, 0.63, 9.769], [3.773, 2.955, 5.689], [7.704, 4.504, 8.492], [8.718, 9.95, 13.477], [2.959, 4.403, 13.288], [3.962, 6.274, 5.968], [1.108, 8.76, 8.078], [2.462, 7.98, 10.21], [6.443, 4.4, 7.461], [5.823, 9.786, 6.512], [7.312, 9.922, 5.923], [7.55, 1.307, 12.173], [1.628, 7.661, 5.742], [5.164, 8.702, 12.253], [6.9, 1.882, 10.747], [0.986, 2.712, 8.569], [5.941, 8.342, 9.069], [6.418, 5.698, 6.469], [5.719, 9.681, 8.14], [2.055, 10.35, 11.533], [0.853, 8.104, 12.344], [4.353, 1.982, 8.148], [0.433, 1.247, 6.086], [5.031, 0.62, 6.038], [8.786, 10.09, 6.475], [8.858, 0.302, 12.115], [6.482, 5.432, 10.816], [5.406, 10.154, 12.768], [1.553, 7.498, 8.979], [9.752, 8.802, 6.212], [9.444, 0.815, 5.624], [1.853, 4.984, 5.647], [1.533, 4.043, 12.602], [0.114, 5.185, 10.168], [6.839, 6.866, 14.447], [10.169, 1.126, 11.729], [1.698, 2.464, 12.266], [9.022, 0.25, 14.938], [5.435, 2.461, 10.505], [0.121, 3.906, 9.216], [8.699, 10.322, 8.091], [7.55, 8.34, 9.254], [3.576, 8.24, 12.439], [10.28, 6.885, 15.895], [0.285, 6.65, 9.501], [1.403, 1.685, 9.762], [2.088, 3.343, 7.581], [1.24, 5.039, 11.32], [8.07, 9.879, 9.471], [4.456, 3.13, 9.319], [7.912, 3.146, 10.663], [9.884, 1.524, 14.599], [5.295, 6.881, 6.612], [0.114, 4.812, 17.667], [7.71, 0.607, 23.732], [7.382, 9.357, 21.918], [0.036, 5.811, 19.578], [5.266, 9.456, 19.397], [7.614, 5.381, 17.334], [10.151, 0.612, 23.681], [4.853, 9.363, 21.722], [0.851, 7.675, 20.112], [0.014, 5.018, 15.437], [1.019, 4.107, 22.207], [2.459, 4.106, 23.734], [4.9, 7.612, 23.68], [8.856, 5.857, 23.307], [0.812, 0.31, 20.147], [7.71, 4.107, 23.736], [2.132, 2.357, 21.919], [2.045, 4.029, 17.823], [5.868, 4.595, 16.582], [9.251, 1.832, 18.396], [3.58, 3.299, 14.953], [1.816, 2.204, 18.269], [2.46, 0.606, 23.733], [3.996, 3.83, 17.046], [6.436, 0.568, 19.916], [5.691, 6.015, 15.203], [7.382, 2.358, 21.92], [3.604, 5.856, 23.308], [3.605, 9.356, 23.307], [6.269, 4.108, 22.208], [0.219, 4.398, 13.515], [7.247, 5.955, 19.232], [8.715, 3.638, 17.756], [2.132, 9.357, 21.919], [7.488, 7.942, 15.537], [3.673, 0.124, 19.297], [9.042, 7.152, 18.842], [0.865, 4.035, 20.092], [5.819, 10.05, 17.581], [5.956, 4.524, 20.053], [8.772, 4.64, 19.573], [5.363, 6.017, 18.081], [4.281, 6.174, 19.703], [1.018, 0.607, 22.208], [8.856, 2.358, 23.309], [10.151, 4.112, 23.677], [10.105, 2.364, 21.723], [6.221, 7.574, 20.06], [7.71, 7.607, 23.733], [1.02, 7.607, 22.205], [8.855, 9.357, 23.308], [2.46, 7.606, 23.731], [10.104, 9.366, 21.722], [10.103, 5.866, 21.722], [2.081, 9.392, 19.442], [5.576, 3.311, 14.964], [9.019, 3.822, 15.785], [9.051, 8.134, 16.768], [2.132, 5.856, 21.919], [7.497, 0.695, 17.944], [6.269, 7.607, 22.207], [8.588, 9.593, 18.263], [6.269, 0.606, 22.207], [1.116, 9.259, 17.837], [7.382, 5.856, 21.921], [10.151, 7.612, 23.678], [3.692, 8.045, 19.512], [3.605, 2.356, 23.309], [4.854, 2.363, 21.725], [4.9, 4.111, 23.68], [4.9, 0.609, 23.679], [4.853, 5.866, 21.724], [2.574, 5.541, 19.016], [8.046, 5.954, 13.866], [3.264, 1.445, 15.133], [0.298, 2.131, 19.687], [8.25, 3.455, 13.525], [9.744, 9.046, 19.742], [1.769, 4.066, 15.799], [5.397, 0.202, 15.054], [6.12, 7.64, 13.126], [9.86, 9.648, 15.769], [9.124, 7.451, 12.245], [4.692, 2.339, 19.274], [1.214, 0.706, 16.344], [6.812, 2.798, 17.636], [5.37, 8.378, 10.603], [4.128, 5.735, 11.127]]}, "structure_after_r2SCAN": {"cell_angstrom": [10.5, 10.5, 29.0], "elements": "O Si O Si O O O Si Si Si Si O O O O O O O Si O O O O O O O O Si Si O O O Si Si Si Si O O O O O Si O Si Si O O Si O O O Si Si Si O O Si O O O O O O O O O O Si Si O O Si O O O Hf Hf O O O O Hf Hf O O Hf O O O Hf Hf O Hf O O O O O O Hf Hf Hf O Hf Hf O O O O O O O O O Hf Hf Hf O O O O Hf Hf O O O Hf O O Hf O Hf Hf O Hf O O O O Hf O O O O O O O Mg Sr Mg O Sr O O Sr Sr Sr O O Sr", "tags": "0001110010001000011100110010001011000011000011100001111111001111101111101221112211222212211111211122221112111111111222212222221111212121221222221111111111111111", "positions_angstrom": [[5.39, 8.342, 5.898], [2.246, 3.444, 5.982], [2.34, 6.485, 7.966], [2.161, 8.746, 11.711], [9.087, 5.347, 10.719], [7.688, 0.72, 15.706], [1.194, 2.421, 5.264], [0.856, 8.887, 6.48], [7.666, 4.694, 10.125], [4.861, 2.137, 6.596], [2.404, 6.354, 6.337], [0.125, 1.775, 7.589], [8.841, 9.691, 10.881], [1.341, 10.381, 6.043], [5.27, 7.155, 8.214], [6.27, 3.005, 6.608], [5.158, 4.375, 8.457], [3.268, 3.805, 10.087], [1.27, 1.273, 11.284], [7.09, 0.64, 9.757], [3.773, 2.955, 5.689], [7.704, 4.504, 8.492], [8.721, 9.948, 13.417], [2.976, 4.494, 13.175], [3.962, 6.274, 5.968], [1.108, 8.76, 8.078], [2.441, 7.989, 10.22], [6.443, 4.4, 7.461], [5.823, 9.786, 6.512], [7.312, 9.922, 5.923], [7.565, 1.321, 12.155], [1.628, 7.661, 5.742], [5.164, 8.76, 12.208], [6.888, 1.882, 10.744], [0.986, 2.712, 8.569], [5.941, 8.342, 9.069], [6.418, 5.698, 6.469], [5.719, 9.681, 8.14], [2.082, 10.389, 11.532], [0.863, 8.163, 12.359], [4.353, 1.982, 8.148], [0.433, 1.247, 6.086], [5.031, 0.62, 6.038], [8.786, 10.09, 6.475], [8.881, 0.328, 12.076], [6.481, 5.457, 10.801], [5.414, 10.229, 12.657], [1.553, 7.498, 8.979], [9.752, 8.802, 6.212], [9.444, 0.815, 5.624], [1.853, 4.984, 5.647], [1.542, 4.109, 12.523], [0.097, 5.209, 10.129], [6.834, 6.932, 14.365], [10.184, 1.137, 11.645], [1.681, 2.525, 12.219], [9.009, 0.319, 14.831], [5.423, 2.46, 10.507], [0.121, 3.906, 9.216], [8.699, 10.322, 8.091], [7.545, 8.345, 9.259], [3.585, 8.294, 12.43], [10.276, 7.026, 15.735], [0.252, 6.67, 9.452], [1.443, 1.685, 9.734], [2.088, 3.343, 7.581], [1.252, 5.103, 11.248], [8.064, 9.887, 9.465], [4.45, 3.134, 9.32], [7.89, 3.155, 10.651], [9.848, 1.588, 14.409], [5.295, 6.881, 6.612], [0.123, 4.97, 17.531], [7.724, 0.767, 23.577], [7.396, 9.517, 21.764], [0.054, 5.966, 19.442], [5.276, 9.61, 19.245], [7.637, 5.499, 17.196], [10.165, 0.772, 23.526], [4.868, 9.523, 21.568], [0.87, 7.836, 19.957], [0.02, 5.154, 15.332], [1.034, 4.267, 22.053], [2.473, 4.266, 23.579], [4.914, 7.771, 23.526], [8.87, 6.017, 23.153], [0.821, 0.453, 19.991], [7.724, 4.267, 23.581], [2.147, 2.517, 21.765], [2.05, 4.181, 17.701], [5.89, 4.684, 16.48], [9.26, 1.963, 18.27], [3.6, 3.442, 14.862], [1.805, 2.348, 18.104], [2.474, 0.766, 23.579], [4.013, 3.943, 16.943], [6.46, 0.722, 19.765], [5.667, 6.074, 15.078], [7.396, 2.518, 21.766], [3.619, 6.016, 23.154], [3.62, 9.515, 23.153], [6.284, 4.268, 22.054], [0.23, 4.475, 13.428], [7.261, 6.104, 19.088], [8.743, 3.776, 17.648], [2.146, 9.517, 21.764], [7.472, 8.014, 15.449], [3.692, 0.282, 19.182], [9.069, 7.294, 18.684], [0.892, 4.181, 19.929], [5.799, 10.23, 17.43], [5.972, 4.681, 19.901], [8.79, 4.798, 19.448], [5.393, 6.15, 17.933], [4.304, 6.328, 19.544], [1.033, 0.767, 22.053], [8.87, 2.517, 23.154], [10.165, 4.272, 23.523], [10.119, 2.524, 21.569], [6.242, 7.734, 19.9], [7.725, 7.767, 23.578], [1.034, 7.767, 22.051], [8.869, 9.517, 23.153], [2.474, 7.765, 23.577], [10.118, 9.526, 21.567], [10.118, 6.026, 21.568], [2.107, 9.536, 19.298], [5.598, 3.365, 14.858], [9.077, 3.892, 15.686], [9.045, 8.232, 16.656], [2.146, 6.016, 21.764], [7.504, 0.838, 17.816], [6.284, 7.767, 22.053], [8.574, 9.725, 18.124], [6.283, 0.766, 22.052], [1.165, 9.407, 17.686], [7.397, 6.016, 21.767], [10.165, 7.772, 23.524], [3.72, 8.195, 19.326], [3.619, 2.516, 23.155], [4.869, 2.523, 21.57], [4.914, 4.271, 23.526], [4.915, 0.768, 23.525], [4.868, 6.026, 21.569], [2.604, 5.698, 18.872], [8.04, 6.008, 13.802], [3.237, 1.603, 15.007], [0.314, 2.269, 19.539], [8.246, 3.498, 13.469], [9.785, 9.239, 19.579], [1.813, 4.279, 15.68], [5.384, 0.413, 14.918], [6.137, 7.709, 13.049], [9.861, 9.765, 15.695], [9.147, 7.484, 12.215], [4.704, 2.487, 19.132], [1.211, 0.835, 16.195], [6.837, 2.931, 17.508], [5.336, 8.393, 10.573], [4.134, 5.785, 11.108]]}, "run_times": ["melt and quench of 2 cells with the learned potential PET-MAD, 64 runs (160 atoms): 2,063 to 6,401 s each on 4 vCPUs (AMD EPYC, Intel Xeon).", "r²SCAN relaxation, 127 runs (160 atoms): 87 to 799 s each on 16 vCPUs (AMD EPYC, Intel Xeon).", "HSE06 single point, 4 runs (160 atoms): 402 to 529 s each on 16 vCPUs (AMD EPYC)."]}